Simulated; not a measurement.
{"formula": "Sr3Ag4Si2", "space_group": "C2/m", "property": "plasma frequency and Fermi velocity", "method": {"name": "r²SCAN", "program": "The DFT code and BoltzTraP2 26.3.1", "known_error": "In our tests on 28 metals, its plasma frequencies missed the measured ones by 13% in the median and were mostly too high, most of all in the magnets Fe and FeSn, at 1.7 and 2.6 times the measured."}, "notes": ["BoltzTraP2 interpolated the bands from 1990 irreducible k-points. The sums over the Fermi surface are at 300 K, without spin–orbit coupling. The plasma frequency is Drude's, unscreened. All electrons are taken to have one mean free path λ, which isn't calculated. Correlations that make electrons heavier are left out."], "structure": {"cell": {"a": 11.681, "b": 4.528, "c": 8.954, "beta": 101.43}, "sites": [["Sr", "2a", 0, 0, 0], ["Sr", "4i", 0.33, 0, 0.3391], ["Ag", "4i", 0.0565, 0, 0.3761], ["Ag", "4i", 0.286, 0, 0.9306], ["Si", "4i", 0.3996, 0, 0.7163]], "relaxed_in": "r²SCAN", "starting_structure": "a calculated one from the Alexandria database"}, "values": {"plasma_frequency_eV": 2.92, "rms_fermi_velocity_1e5_m_per_s": 4.41, "resistivity_times_mean_free_path_1e-16_ohm_m2": 31.2, "lowest_plasma_frequency_eV": 0.69, "highest_plasma_frequency_eV": 3.62, "resistivity_times_mean_free_path_along_best_axis_1e-16_ohm_m2": 18.8, "resistivity_times_mean_free_path_along_worst_axis_1e-16_ohm_m2": 252}, "ground_state": {"method": "r²SCAN", "program": "dft", "energy_above_hull_meV_per_atom": 70, "magnetic_order": "none"}, "notes_on_the_results": {"notes": ["The plasma frequency is 3.62 eV along b, 3.46 at 17° from [10−1] and 0.69 at 2° from [101], with a root mean square of 2.92. On their own k-mesh, these sums have 0.43 states per eV and atom at the Fermi level.", "The resistivity times λ is 18.8 × 10⁻¹⁶ Ω m² along b, 25.7 at 19° from [10−1] and 252 at 4° from [101], with a harmonic mean of 31.2."]}, "run_times": {"this_property": ["r²SCAN single point with band energies, 8 runs (9 atoms, 200 k-points): from 10 s (bands at 88 k-points) to 25 s (bands at 995 k-points) on 16 vCPUs (AMD EPYC), summing to 2.6 min.", "BoltzTraP2, band interpolation and Boltzmann transport, 4 runs (9 atoms, 6 bands): from 4 s (88 irreducible k-points) to 18 s (1,990 irreducible k-points) on 4 vCPUs (AMD EPYC), summing to 35 s.", "Together these used 43 vCPU-minutes."]}}